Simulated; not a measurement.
{"formula": "LaPt3Ge", "space_group": "I4mm", "property": "relaxed structure and formation energy", "method": {"name": "r²SCAN", "program": "our DFT code", "known_error": "On alloys and other crystals with few anions or none in our tests, it missed measured formation enthalpies by 0.05 eV per atom and volumes by 1.5% on average. Its competing phases and elements may have used any of our builds. Put on one zero, their energies agreed within 0.13 meV per atom in nine of ten, but about one magnetic run in fifty ended in another state."}, "notes": ["A learned potential took the relaxation's first steps, and DFT finished it. No distortion of lower symmetry was looked for, except any that an order of spins or orbitals brings, so the crystal may be unstable against one.", "The values with spin–orbit coupling rest on a further run, with no atom moved. All the others leave it out. In our tests on six compounds, our DFT code and VASP differed by 0.01 eV per atom on average in the coupling's effect on the formation energy.", "The hull is built from a list of measured and predicted phases of these elements, in the same method. Most of those were relaxed by a learned potential and then loosely by DFT, which in a few left the potential's cell as it was.", "In our tests the cohesive energies of 22 transition metals missed by 0.4 eV per atom on average, and a compound carries its elements' errors in proportion.", "The states at the Fermi level are averaged over about 0.1 eV.", "A label such as Pt1 counts that element's sites, in the structure's order.", "The formation energy is relative to double hcp La, fcc Pt and diamond Ge."], "values": {"formation_energy_eV_per_atom": -1.0, "energy_above_hull_meV_per_atom": 16, "cohesive_energy_eV_per_atom": 5.97, "band_gap_eV": 0.0, "states_at_fermi_level_per_eV_per_atom": 0.52, "unenhanced_sommerfeld_coefficient_mJ_per_K2_per_mol_of_atoms": 1.23, "density_g_per_cm3": 13.76, "volume_Å3_per_atom": 19.23, "magnetic_order": "none", "formation_energy_with_spin_orbit_eV_per_atom": -0.97, "band_gap_with_spin_orbit_eV": 0.0, "states_at_fermi_level_with_spin_orbit_per_eV_per_atom": 0.57, "dimensions_of_bonding": 3, "is_polar": true, "nearest_neighbours_Å": {"Pt–Ge": 2.4, "La–Pt": 3.06}, "neighbours": {"La": "12 Pt (4 at 3.06, 4 at 3.46 and 4 at 3.51 Å) and 4 Ge at 3.28 Å", "Pt1": "1 Ge at 2.40 Å, 4 Pt at 2.78 Å and 4 La at 3.06 Å", "Pt2": "2 Ge at 2.47 Å (114° apart), 6 Pt (2 at 2.78 and 4 at 2.93 Å) and 4 La (2 at 3.46 and 2 at 3.51 Å)", "Ge": "5 Pt (1 at 2.40 and 4 at 2.47 Å) and 4 La at 3.28 Å"}, "lowest_mixture_of_other_formulas": [{"formula": "La2Pt8Ge", "space_group": "Amm2", "share_of_atoms": 0.528, "formation_energy_eV_per_atom": -0.949, "structure_is_from": "OQMD"}, {"formula": "LaPt2Ge2", "space_group": "P2_1/c", "share_of_atoms": 0.38, "formation_energy_eV_per_atom": -1.045, "structure_is_from": "the Materials Project"}, {"formula": "La7Pt16", "space_group": "I-42m", "share_of_atoms": 0.092, "formation_energy_eV_per_atom": -1.148, "structure_is_by_analogy": true}], "energy_above_that_mixture_meV_per_atom": 3}, "structure": {"cell": {"a": 4.139, "c": 11.222}, "sites": [["La", "2a", 0, 0, 0], ["Pt", "2a", 0, 0, 0.419], ["Pt", "4b", 0, 0.5, 0.2531], ["Ge", "2a", 0, 0, 0.6326]], "relaxed_in": "r²SCAN", "before_relaxation": {"source": "a calculated one from the Alexandria database", "space_group": "I4mm", "cell": {"a": 4.157, "c": 11.331}, "sites": [["La", "2a", 0, 0, 0], ["Pt", "2a", 0, 0, 0.4193], ["Pt", "4b", 0, 0.5, 0.2541], ["Ge", "2a", 0, 0, 0.6322]]}}, "notes_on_the_results": {"notes": ["The crystal lies 16 meV per atom above another structure of this formula, one built by analogy with a form of LaPd₃Ge, in space group Cmcm. That structure has a formation energy of −1.016 eV per atom and 19.4 Å³ per atom, and is listed with 10 atoms in its primitive cell. On its own mesh of k-points, that structure's gap is zero in r²SCAN.", "No lower state came from starting with parallel spins."]}, "run_times": {"relaxation_and_ground_state": ["The learned potential PET-MAD, first guess at the structure, which DFT may not use (5 atoms): 10 s on 4 vCPUs (Intel Xeon).", "Our DFT code, r²SCAN single point, 5 runs (5 atoms): from 5 s (100 k-points, spin-polarised) to 12 s (400 k-points, spin-polarised, light settings) on 4 vCPUs, summing to 42 s.", "Our DFT code, r²SCAN relaxation (5 atoms, 400 k-points, 6 steps): 14 s on 4 vCPUs (Intel Xeon).", "Our DFT code, r²SCAN single point with band energies (5 atoms, 512 k-points, bands at 187 k-points): 19 s on 4 vCPUs (Intel Xeon).", "Our DFT code, r²SCAN single point with density of states (5 atoms, 243 k-points, 1,944-point k-mesh for the density of states): 14 s on 4 vCPUs (Intel Xeon).", "Our DFT code, r²SCAN+SOC single point with density of states (5 atoms, 243 k-points, 1,944-point k-mesh for the density of states): 12 s on 16 vCPUs (AMD EPYC).", "Together these used 9.8 vCPU-minutes."]}}